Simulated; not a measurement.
{"formula": "Tl2HgSiTe4", "space_group": "I-42m", "property": "effective masses", "method": {"name": "r²SCAN+rVV10 without spin–orbit coupling or phonons, as the bare bands' conductivity masses, averaged over each edge's carriers at 300 K", "program": "The DFT code and BoltzTraP2 26.3.1", "known_error": "In our tests against HSE06 with spin–orbit coupling, r²SCAN's mean masses were 8% off for the electrons of 12 semiconductors and 13% off for the holes of nine, which were mostly too light."}, "notes": ["A carrier's mass is the harmonic mean over directions.", "The distance to the next band is the least at one k-point, among the states within 0.1 eV of the edge.", "Spin–orbit coupling on its heavy atoms can change the masses markedly.", "Coordinates of k are in the reciprocal axes of the conventional cell.", "The remaining notes are on the crystal's structure and ground state.", "Without spin–orbit coupling, a narrow gap in r²SCAN+rVV10 of a compound of Sb, Te, Hg or Tl can be too wide as well as too narrow."], "values": {"electron_mass_mₑ": 0.2, "electron_masses_by_direction_mₑ": {"in the ab plane": 0.21, "along c": 0.17}, "electron_density_of_states_mass_mₑ": 0.48, "effective_density_of_conduction_states_at_300_K_per_cm3": 8.3e+18, "conduction_bottom_at": "near k = (0.5, 0.5, 0.26)", "distance_to_the_next_conduction_band_eV": 1.31, "hole_mass_mₑ": 0.56, "hole_masses_by_direction_mₑ": {"in the ab plane": 0.4, "along c": 2.5}, "hole_density_of_states_mass_mₑ": 0.76, "effective_density_of_valence_states_at_300_K_per_cm3": 1.7e+19, "valence_top_at": "zone-boundary point k = (1, 0, 0)", "distance_to_the_next_valence_band_eV": 0.34}, "structure": {"cell": {"a": 8.42, "c": 7.092}, "sites": [["Tl", "4c", 0, 0.5, 0], ["Hg", "2a", 0, 0, 0], ["Si", "2b", 0, 0, 0.5], ["Te", "8i", 0.1708, 0.1708, 0.2839]], "relaxed_in": "r²SCAN+rVV10", "starting_structure": "a calculated one, made by putting other elements into a structure from the Materials Project or the Crystallography Open Database and relaxing it with the learned potential PET-OMat"}, "ground_state": {"method": "r²SCAN+rVV10", "program": "dft", "energy_above_hull_meV_per_atom": 0, "magnetic_order": "none"}, "run_times": {"this_property": ["r²SCAN+rVV10 single point with band energies, 2 runs (8 atoms, 5×5×5 k-mesh): 15 s (bands at 1 k-point) and 27 s (bands at 30 k-points) on 4 vCPUs (Intel Xeon).", "r²SCAN+rVV10 single point with band energies, 5 runs (8 atoms, 5×5×5 k-mesh): from 9 s (bands at 228 k-points) to 24 s (bands at 320 k-points) on 16 vCPUs, summing to 75 s.", "BoltzTraP2, band interpolation and Boltzmann transport (8 atoms, 4 bands, 545 irreducible k-points): 14 s on 4 vCPUs (AMD EPYC).", "Together these used 24 vCPU-minutes."]}}